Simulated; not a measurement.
{"formula": "PtSeO3", "space_group": "P2_1/m", "property": "spin–orbit splittings at the band edges", "method": {"name": "r²SCAN with spin–orbit coupling", "program": "dft", "known_error": "In our tests on 11 semiconductors with no atom heavier than tellurium, r²SCAN's split-off energies were typically 5% under the measured ones (in Carrier and Wei, arXiv:cond-mat/0403409), while its gaps are usually too narrow, and its spin splittings have had only one test against measurement (Sakano et al., arXiv:1205.3005)."}, "notes": ["The bands, and so the gap, were made self-consistent with spin–orbit coupling, with no atom moved.", "The crystal has an inversion, which with time reversal keeps every level twofold, so no band's spins are split.", "Coordinates of k are in the reciprocal axes of the conventional cell.", "The remaining notes are on the crystal's structure and ground state.", "In our tests on compounds of Rh, Ir, Pd, Pt or Au with oxygen or a halogen, the gap in r²SCAN+rVV10 was typically 30 to 50% narrower than HSE06's, which may itself be too wide."], "values": {"r²SCAN_gap_without_the_coupling_eV": 2.01, "r²SCAN_gap_with_the_coupling_eV": 1.91, "valence_top_at": "zone-boundary point k = (0, 0, 0.5)", "conduction_bottom_at": "Γ", "valence_spin_splitting_meV": 0, "valence_spin_splitting_coefficient_α_eV_Å": 0, "conduction_spin_splitting_meV": 0, "conduction_spin_splitting_coefficient_α_eV_Å": 0}, "structure": {"cell": {"a": 4.091, "b": 6.773, "c": 5.256, "beta": 88.07}, "sites": [["Pt", "2a", 0, 0, 0], ["Se", "2e", 0.4951, 0.25, 0.6421], ["O", "2e", 0.2632, 0.25, 0.9481], ["O", "4f", 0.2672, 0.551, 0.3053]], "relaxed_in": "r²SCAN+rVV10", "starting_structure": "a calculated one from the Alexandria database"}, "ground_state": {"method": "r²SCAN+rVV10", "program": "dft", "energy_above_hull_meV_per_atom": 79, "magnetic_order": "none"}, "notes_on_the_results": {"notes": ["Without the coupling, neither edge is a threefold level that lies clear of the other bands, so no split-off energy is given."]}, "run_times": {"this_property": ["r²SCAN single point, 2 runs (10 atoms): 9 s (72 k-points) and 18 s (280 k-points) on 4 vCPUs (AMD EPYC).", "r²SCAN single point with band energies (10 atoms, 72 k-points, bands at 142 k-points): 9 s on 16 vCPUs (AMD EPYC).", "r²SCAN single point with band energies, 2 runs (10 atoms, 72 k-points): 11 s (bands at 15 k-points) and 13 s (bands at 34 k-points) on 4 vCPUs (AMD EPYC).", "r²SCAN+SOC single point with band energies (10 atoms, 72 k-points, with a search for the band edges over many further k-points): 13 s on 16 vCPUs (AMD EPYC).", "Together these used 9.3 vCPU-minutes."]}}